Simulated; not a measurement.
{"subject": "Diffusion of one Cu adatom on two layers of pseudomorphic Ni on Ru(0001)", "series": ["Adatoms on two layers of pseudomorphic Ni on Ru(0001), in which the adatom changes", "Cu adatoms on Ru(0001), with a pseudomorphic cap beneath them, in which the cap changes"], "substrate": "The cell has Ni₃₂Ru₄₈ and one adatom, in 10.76 × 10.76 Å at 60°, and is 24.0 Å high. It was cut from the hcp crystal (a = 2.691 Å in PBEsol, and r²SCAN+rVV10's c/a of 1.577), with close-packed rows along x, and its lowest 32 atoms are held. The added element's arrangement is a chosen model, begun on the sites that continue the metal's own stacking, and wasn't compared with others, such as mixed, clustered or misfitted ones. In PBEsol the slab's moments of over 0.3 μB are all parallel. The clean slab was relaxed in each semilocal method, also from one random shake, which found nothing lower by over 0.02 eV. No other reconstruction was tried, whatever the real face does.", "method": {"PBEsol": "Plane-wave PAW in the DFT code, with a cutoff of 420 eV (the middle of a smooth one), 3 × 3 k-points centred on Γ, Gaussian smearing of 0.15 eV extrapolated to zero, and a dipole correction. Spin is collinear, with a free moment. Each site and saddle is converged to 0.03 eV/Å on DFT's own forces, and each saddle's DFT curvature along its path is negative or nearly zero, unless a doubt says otherwise. Forces had an SCF tolerance of 1e-6 eV an atom, which is looser than the default. Each energy had the default, and the program's search for lower electronic states. In a magnetic slab that search keeps the order of the slab's moments.", "r²SCAN+rVV10": "Converged in the same way at its own lattice constant (+0.2%), with a cutoff of 510 eV. PBEsol's points didn't give its barriers, so it had a search of its own, from those paths.", "RPBE": "Converged in the same way at its own lattice constant (+1.6%), with a cutoff of 420 eV. Its points began at PBEsol's, and it had no search of its own for other sites or paths.", "search": "The learned potential PET-OMat-S v1.0.0 and then PET-MAD-S v1.6.0, corrected to this case's 29 PBEsol points, proposed the structures. From 6 unlike places it found 2 sites and traced 2 paths between sites, and 1 exchange with one surface atom, of which DFT followed the lowest if it came within about 0.6 eV of the hops. Every energy here is DFT's, but which sites a saddle joins, and the stability of each point in other directions, rest on that corrected potential.", "left_out": "The energies have no zero-point or thermal part, and no spin–orbit coupling. The cell is neutral, and the surface has no defects but those named."}, "known_errors": ["No measurement on a strained, capped, alloyed or partly covered metal was compared. Against 87 measured barriers on flat faces, mostly of metals, r²SCAN+rVV10's median error is 26% (0.08 eV), more often too high than too low, which misses our mark of 20%. Between cases that share an adatom or a substrate and differ by over 0.1 eV, it has the right order in 169 of 186 pairs, with a mean error of 47% of the mean difference. The measurements have errors too, and those of different laboratories sometimes differ severalfold. On the 67 that all three have, the median errors are 25% in r²SCAN+rVV10, 26% in PBEsol and 19% in RPBE.", "Against 26 measured adsorption energies of metal atoms, nearly all on metals, r²SCAN+rVV10's median error is 26% (0.53 eV; always guessing the measured median gives 15%), and it binds too strongly in 21. That misses our mark of 10%.", "A harder search from other starts, begun on another potential, was made for 24 random cases of this sort. It changed none of 31 barriers by over 0.03 eV, and 2 more had a value in only one of the searches. Rearranged structures are only met by chance, and it met one over 0.1 eV below the usual search's lowest in 1 of those cases. In one its lowest site was 1.6 eV (20%) higher.", "In 15 random cases on flat metals, two more layers with a finer k-mesh and more vacuum changed barriers by a mean of 0.01 eV (2% of their mean size) and at most 0.03 eV, and adsorption energies by a mean of 0.04 eV (1% or less of their mean size) and at most 0.14 eV. In 1 case the larger cell gave no barrier. In one more the two cells' lowest sites were unlike structures, 2.8 eV apart.", "In 11 random cases on flat metals, a wider cell changed barriers by a mean of 0.01 eV (3% of their mean size) and at most 0.07 eV, and adsorption energies by a mean of 0.04 eV (1% of their mean size) and at most 0.11 eV. In one more the two cells' lowest sites were unlike structures, 1.1 eV apart."], "meanings": "An adsorption energy is from the clean slab and the free atom, and is negative where the atom binds. A barrier for hopping is the highest saddle on the lowest route that was found from the adatom's lowest site to a copy of it, less that site's energy. A structure counts as rearranged, and not as a site, if an atom of the slab has left its place, or if the adatom lies over 2 Å below where it would touch the slab from above (by covalent radii). In an exchange the adatom takes a surface atom's place, and that atom becomes the adatom. Its barrier also counts from the lowest site.", "doubts": ["Some of these results are doubtful; see the notes after them."], "energies_eV": {"barrier for hopping, in the easiest direction": {"PBEsol": 0.338, "r²SCAN+rVV10": 0.194, "RPBE": 0.09}, "barrier for exchange with a surface atom": {"PBEsol": 0.161, "r²SCAN+rVV10": 0.19, "RPBE": 0.248}, "adsorption energy": {"PBEsol": -3.757, "r²SCAN+rVV10": -3.45, "RPBE": -2.616}}, "agreement_between_methods": ["The barrier for hopping spans 0.248 eV among these 3 methods, or 120% of their mean size.", "The adsorption energy spans 1.141 eV among these 3 methods, or 35% of their mean size.", "Of the easiest hop and exchange, the easiest hop is lower in RPBE, while exchange is lower in PBEsol, while the two lie within 0.02 eV in r²SCAN+rVV10.", "They agree on the sign of each energy that more than one of them gives."], "rates_per_second": {"about": "At 25, 100, 250 and 400 °C, for crossing one copy of that saddle from the site that its barrier counts from, by transition-state theory with no tunnelling or recrossing. Every method takes PBEsol's prefactors, which treat the adatom alone, on a held slab, as a quantum harmonic oscillator. The prefactors haven't been checked against measurements, and an error of 0.1 eV in a barrier changes a rate 49-fold at 25 °C and 5.6-fold at 400 °C.", "hopping, in the easiest direction": {"prefactor": "4.9e12, 4.9e12, 4.8e12, 4.8e12 (from vibrations of 4.3, 5.1 and 5.1 THz at the site, and 4.7 and 5.0 THz across the saddle)", "note": "The barrier is under 3 kT from 100 °C in RPBE. The motion is then no longer by separate hops, and the rate is only a scale.", "PBEsol": "9.5e6, 1.3e8, 2.7e9, 1.4e10", "r²SCAN+rVV10": "2.6e9, 1.2e10, 6.5e10, 1.7e11", "RPBE": "1.5e11, 3.0e11, 6.5e11, 1.0e12", "fastest_over_slowest": "1.6e4, 2.2e3, 2.4e2, 72"}, "exchange with a surface atom": {"prefactor": "4.9e12, 4.9e12, 4.8e12, 4.8e12 (assumed to be that for hopping in the easiest direction, so these rates may be tenfold off or more)", "note": "The barrier is under 3 kT from 400 °C in PBEsol. The motion is then no longer by separate hops, and the rate is only a scale.", "PBEsol": "9.3e9, 3.2e10, 1.4e11, 3.0e11", "r²SCAN+rVV10": "3.0e9, 1.3e10, 7.1e10, 1.8e11", "RPBE": "3.1e8, 2.2e9, 2.0e10, 6.7e10", "fastest_over_slowest": "30, 15, 6.9, 4.5"}}, "routes_in_PBEsol": {"barrier for hopping, in the easiest direction": "Routes of this height span the whole plane. On the corrected potential one of them has 2 moves, of 1.7 and 1.7 Å, and advances by (-1.3, 2.3) Å.", "barrier for exchange with a surface atom": "On the corrected potential the Ni atom that is pushed out ends 3.6 Å from where the adatom was."}, "sites_and_saddles_in_PBEsol": {"lowest site": {"place": "an hcp hollow (above an atom of the second layer)", "nearest_neighbours_A": "3 Ni at 2.28, 1 Ni at 2.49", "height_over_the_clean_slab's_outermost_atom_A": 0.8, "most_displaced_atom_of_the_slab": "Ni, by 0.57 Å", "adatom's_Bader_charge_e": -0.03, "adatom's_Hirshfeld_moment_muB_along_the_top_layer's": 0.03, "change_in_the_work_function_eV": 0.0, "atoms_around_the_adatom_A": "Cu 0.00 0.00 0.00; Ni 1.83 1.07 -0.83; Ni -0.01 -2.12 -0.83; Ni -1.84 1.06 -0.83; Ni -0.01 0.00 -2.49; Ni 2.68 -1.55 -0.76; Ni -0.01 3.11 -0.77; Ni -2.70 -1.55 -0.77; Ni 2.74 -0.06 -2.66; Ni 1.42 -2.35 -2.66; Ni 1.31 2.42 -2.66; Ni -1.44 -2.35 -2.66; Ni -1.33 2.42 -2.66; Ni -2.76 -0.06 -2.66"}, "saddle of the hop": {"energy_over_the_lowest_site_eV": 0.338, "place": "0.3 Å from a bridge", "nearest_neighbours_A": "2 Ni at 2.28, 1 Ni at 2.47", "height_over_the_clean_slab's_outermost_atom_A": 1.47, "most_displaced_atom_of_the_slab": "Ni, by 0.31 Å", "adatom's_Bader_charge_e": 0.01, "adatom's_Hirshfeld_moment_muB_along_the_top_layer's": 0.02, "change_in_the_work_function_eV": -0.16, "adatom's_rough_share_of_the_motion_along_the_path": 0.69, "atoms_around_the_adatom_A": "Cu 0.00 0.00 0.00; Ni 1.65 -0.32 -1.54; Ni -1.65 -0.32 -1.54; Ni 0.00 2.02 -1.42; Ni 0.00 -2.48 -1.41; Ni 0.00 -1.03 -3.27; Ni 2.71 2.02 -1.45; Ni -2.71 2.02 -1.45; Ni 1.34 1.28 -3.31; Ni -1.34 1.28 -3.31; Ni -2.74 -2.65 -1.46; Ni 2.74 -2.66 -1.46"}, "saddle of the exchange": {"energy_over_the_lowest_site_eV": 0.161, "nearest_neighbours_A": "1 Ni at 2.24, 1 Ni at 2.33, 1 Ni at 2.37, 1 Ni at 2.39, 1 Ni at 2.64", "height_over_the_clean_slab's_outermost_atom_A": 0.2, "most_displaced_atom_of_the_slab": "Ni, by 1.65 Å, with its neighbours 1 Ni at 2.18, 1 Ni at 2.23, 1 Cu at 2.24, 1 Ni at 2.37, 1 Ni at 2.43, 1 Ni at 2.53 Å", "adatom's_Bader_charge_e": -0.06, "adatom's_Hirshfeld_moment_muB_along_the_top_layer's": 0.03, "change_in_the_work_function_eV": 0.05, "adatom's_rough_share_of_the_motion_along_the_path": 0.02, "atoms_around_the_adatom_A": "Cu 0.00 0.00 0.00; Ni -0.07 -2.24 -0.09; Ni 0.15 1.05 -2.07; Ni -1.41 1.90 -0.21; Ni 1.70 1.66 -0.23; Ni -2.59 -0.48 -0.17; Ni -1.19 -1.37 -1.99; Ni 1.45 -1.36 -1.92; Ni 3.04 -0.61 -0.18; Ni -2.52 0.93 -2.07; Ni 2.01 -3.04 -0.13; Ni 2.91 0.92 -2.06; Ni -1.17 3.29 -2.10; Ru 0.18 -0.61 -4.03; Ni 0.02 4.11 -0.21; Ni 1.45 3.25 -2.09"}, "end of the exchange": {"nearest_neighbours_A": "2 Ni at 2.45, 1 Ni at 2.48, 1 Ni at 2.58, 2 Ni at 2.60, 2 Ni at 2.77", "height_over_the_clean_slab's_outermost_atom_A": 0.04, "most_displaced_atom_of_the_slab": "Ni, by 2.57 Å, with its neighbours 3 Ni at 2.23, 1 Ni at 2.40, 1 Cu at 2.58, 2 Ni at 2.62 Å", "place": "in the place of the atom that it pushed out", "adatom's_Bader_charge_e": 0.0, "adatom's_Hirshfeld_moment_muB_along_the_top_layer's": -0.01, "change_in_the_work_function_eV": 0.06, "atoms_around_the_adatom_A": "Cu 0.00 0.00 0.00; Ni -0.03 1.54 -1.91; Ni 1.32 -0.80 -1.91; Ni -1.31 -0.75 -1.96; Ni -2.23 -1.29 -0.01; Ni 2.59 -0.03 -0.03; Ni 1.27 2.26 -0.03; Ni 1.49 -2.34 -0.02; Ni -1.28 2.46 -0.02; Ni 2.60 1.50 -1.91; Ni -2.64 1.53 -1.86; Ni 0.01 -3.05 -1.86; Ni -1.36 -3.34 0.08; Ni -3.58 0.50 0.08; Ru 0.00 0.00 -3.92"}, "other site 1": {"energy_over_the_lowest_site_eV": 0.317, "place": "an fcc hollow (above no atom of the second layer)", "nearest_neighbours_A": "3 Ni at 2.32", "height_over_the_clean_slab's_outermost_atom_A": 1.5, "most_displaced_atom_of_the_slab": "Ni, by 0.20 Å", "adatom's_Bader_charge_e": 0.01, "adatom's_Hirshfeld_moment_muB_along_the_top_layer's": 0.04, "change_in_the_work_function_eV": -0.17, "atoms_around_the_adatom_A": "Cu 0.00 0.00 0.00; Ni 1.51 -0.88 -1.52; Ni -0.01 1.75 -1.52; Ni -1.52 -0.88 -1.52; Ni 2.64 1.53 -1.47; Ni -0.01 -3.07 -1.47; Ni -2.66 1.53 -1.47; Ni 1.33 0.77 -3.33; Ni -0.01 -1.55 -3.33; Ni -1.34 0.77 -3.33"}}, "in_the_other_searches": {"r²SCAN+rVV10": {"lowest site": {"nearest_neighbours_A": "1 Ni at 2.26, 1 Ni at 2.28, 1 Ni at 2.29, 1 Ni at 2.50", "size_of_the_adatom's_moment_muB": 0.04}, "saddle of the easiest hop": {"place": "0.3 Å from a bridge", "nearest_neighbours_A": "2 Ni at 2.29, 1 Ni at 2.50", "size_of_the_adatom's_moment_muB": 0.02}}}, "clean_surface": {"work_function_eV": {"PBEsol": 4.97, "r²SCAN+rVV10": 4.45, "RPBE": 4.61}, "top_layer's_d_band_centre_from_the_Fermi_level_eV": {"PBEsol": {"Ni": -1.21}}, "largest_Hirshfeld_moment_of_an_atom_muB": {"PBEsol": 0.69, "r²SCAN+rVV10": 1.01, "RPBE": 0.73}}, "free_atom": {"moment_muB": {"PBEsol": 1.0, "r²SCAN+rVV10": 1.0, "RPBE": 1.0}}, "notes_on_the_results": {"doubts": ["The search in PBEsol ended with a site or path that DFT hadn't converged and that might change a barrier.", "r²SCAN+rVV10 converged on a lower saddle than the one given, which the search's last paths don't include, so it may have missed a lower route.", "r²SCAN+rVV10 converged on a lower minimum than the one given, which the search's last paths don't include, so it may have missed a lower site.", "The search met a structure in which the atom has gone beneath the surface, or displaced or reacted with its atoms, and which is 0.20 eV lower in r²SCAN+rVV10. So any barriers are those of a metastable adatom, and the barrier to that structure, which wasn't calculated, may be lower.", "The separate search in r²SCAN+rVV10 gave a lower barrier for hopping in the easiest direction. Its saddle isn't quite PBEsol's, so the difference may be a missed path's, and not the functional's.", "At the lowest site the atom lies at least partly within the top layer, so it is no ordinary adatom, and a hop's barrier includes its climb out."]}, "run_times": ["r²SCAN+rVV10 relaxation of a bulk metal in the DFT code (2 atoms): 12 s on 8 vCPUs (AMD EPYC).", "r²SCAN+rVV10 relaxation of a clean slab (80 atoms): 2,130 s on 16 vCPUs (AMD EPYC).", "PBEsol relaxation of a bulk metal in the DFT code (2 atoms): 8 s on 8 vCPUs (AMD EPYC).", "PBEsol relaxation of a clean slab, 2 runs (80 atoms): 75 to 326 s each on 16 vCPUs (AMD EPYC).", "search for sites and paths on the learned potential PET-OMat-S v1.0.0 (81 atoms): 161 s on 8 vCPUs (AMD EPYC).", "PBEsol single points that steer the search in the DFT code, 7 runs (81 atoms): 67 to 439 s each on 16 vCPUs (AMD EPYC, AMD EPYC 9755, Intel Xeon).", "search for sites and paths on the learned potential PET-MAD-S v1.6.0, corrected to the DFT points so far, 25 runs (81 atoms): 206 to 9,376 s each on 8 vCPUs (AMD EPYC, Intel Xeon).", "PBEsol points that settle a minimum, and its search for lower states, in the DFT code, 3 runs (81 atoms): 412 to 665 s each on 16 vCPUs (AMD EPYC, Intel Xeon).", "PBEsol points that settle a saddle, and its search for lower states, in the DFT code, 3 runs (81 atoms): 325 to 1,219 s each on 16 vCPUs (AMD EPYC, AMD EPYC 9755).", "PBEsol single point of a clean slab, with the search for lower states, in the DFT code (80 atoms): 403 s on 16 vCPUs (AMD EPYC).", "PBEsol states of a free atom in the DFT code (1 atoms): 11 s on 8 vCPUs (AMD EPYC).", "PBEsol single points for the adatom's vibrations in the DFT code, 2 runs (81 atoms): 313 to 793 s each on 16 vCPUs (AMD EPYC, Intel Xeon).", "r²SCAN+rVV10 single point of a clean slab, with the search for lower states, in the DFT code (80 atoms): 1,654 s on 16 vCPUs (AMD EPYC).", "r²SCAN+rVV10 states of a free atom in the DFT code (1 atoms): 30 s on 8 vCPUs (AMD EPYC).", "r²SCAN+rVV10 points that settle a minimum, and its search for lower states, in the DFT code, 12 runs (81 atoms): 1,486 to 7,157 s each on 16 vCPUs (AMD EPYC, Intel Xeon, Intel Xeon 6975P-C).", "r²SCAN+rVV10 points that settle a saddle, and its search for lower states, in the DFT code, 16 runs (81 atoms): 1,402 to 19,642 s each on 16 vCPUs (AMD EPYC, AMD EPYC 9755, Intel Xeon).", "r²SCAN+rVV10 single points that steer the search in the DFT code, 35 runs (81 atoms): 318 to 2,546 s each on 16 vCPUs (AMD EPYC, AMD EPYC 9755, Intel Xeon, Intel Xeon 6975P-C, Intel Xeon Platinum 8488C).", "search for sites and paths on the learned potential PET-MAD-S v1.6.0, corrected to the DFT points so far, 4 runs (81 atoms): 777 to 2,117 s each on 16 vCPUs (AMD EPYC).", "r²SCAN+rVV10 single points that steer the search in the DFT code, 33 runs (81 atoms): 17 to 58 s each on one H100.", "r²SCAN+rVV10 points that settle a minimum, and its search for lower states, in the DFT code, 12 runs (81 atoms): 74 to 249 s each on one H100.", "r²SCAN+rVV10 points that settle a saddle, and its search for lower states, in the DFT code, 14 runs (81 atoms): 58 to 210 s each on one H100.", "RPBE relaxation of a bulk metal in the DFT code (2 atoms): 8 s on 8 vCPUs (AMD EPYC).", "RPBE relaxation of a clean slab, 2 runs (80 atoms): 74 to 278 s each on 16 vCPUs (AMD EPYC).", "RPBE single point of a clean slab, with the search for lower states, in the DFT code (80 atoms): 385 s on 16 vCPUs (AMD EPYC).", "RPBE states of a free atom in the DFT code (1 atoms): 11 s on 8 vCPUs (AMD EPYC).", "RPBE points that settle a minimum, and its search for lower states, in the DFT code (81 atoms): 1,032 s on 16 vCPUs (Intel Xeon).", "RPBE points that settle a saddle, and its search for lower states, in the DFT code, 2 runs (81 atoms): 1,360 to 1,382 s each on 16 vCPUs (AMD EPYC 9755, Intel Xeon)."]}